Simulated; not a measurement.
{"formula": "C6H4O2NCl", "space_group": "P-1", "property": "relaxed structure and formation energy", "method": {"name": "r²SCAN+rVV10", "program": "dft", "known_error": "On molecular and organic crystals with hydrogen in our tests, none with a Hubbard U, it put 14 formation energies 0.1 eV per atom below their measured enthalpies, and made volumes 5% too small, on average. Its competing phases and elements may have used any of our builds. Put on one zero, their energies agreed within 0.13 meV per atom in nine of ten, but about one magnetic run in fifty ended in another state."}, "notes": ["The hull is built from a list of measured and predicted phases of these elements, in the same method. Most of those were relaxed by a learned potential and then loosely by DFT, which in a few left the potential's cell as it was.", "The formation energy leaves out zero-point energy, which matters with so much hydrogen.", "The cohesive energy is relative to free atoms, and not to free molecules.", "An organic compound can lie far above the hull and still keep, since its bonds change only over high barriers.", "A label such as C1 counts that element's sites, in the structure's order.", "The formation energy is relative to graphite, H₂ molecules, O₂ molecules, N₂ molecules and Cl₂ molecules.", "In a crystal of molecules, the gap in r²SCAN+rVV10 was typically 35 to 45% narrower than by G₀W₀ in our tests."], "values": {"formation_energy_eV_per_atom": -0.312, "energy_above_hull_meV_per_atom": 287, "cohesive_energy_eV_per_atom": 5.13, "band_gap_eV": 3.15, "gap_is_direct": false, "least_direct_gap_eV": 3.24, "density_g_per_cm3": 1.76, "volume_Å3_per_atom": 10.6, "magnetic_order": "none", "dimensions_of_bonding": 0, "is_polar": false, "nearest_neighbours_Å": {"H–O": 1.05, "C–H": 1.08, "C–O": 1.22, "C–N": 1.33, "C–C": 1.38, "C–Cl": 1.72}, "neighbours": {"C1 and C5": "1 H at 1.09 Å, 1 N at 1.33 to 1.34 Å and 1 C at 1.38 to 1.39 Å (N–C–C 121 to 122°)", "C2": "1 H at 1.08 Å and 2 C at 1.38 and 1.40 Å (C–C–C 121°)", "C3": "3 C (2 at 1.40 and 1 at 1.50 Å)", "C4": "2 O at 1.22 and 1.31 Å (125° apart) and 1 C at 1.50 Å", "C6": "2 C at 1.39 and 1.40 Å (119° apart) and 1 Cl at 1.72 Å", "H1, H2 and H4": "1 C at 1.08 to 1.09 Å", "H3": "1 O at 1.05 Å, facing 1 N at 1.55 Å (O–H···N 177°)", "O1": "1 C at 1.22 Å", "O2": "1 H at 1.05 Å and 1 C at 1.31 Å", "N": "2 C at 1.33 and 1.34 Å (120° apart)", "Cl": "1 C at 1.72 Å"}, "lowest_mixture_of_other_formulas": [{"formula": "NH4Cl", "space_group": "P-43m", "share_of_atoms": 0.429, "formation_energy_eV_per_atom": -0.706, "structure_is_from": "the Materials Project"}, {"formula": "C", "share_of_atoms": 0.357}, {"formula": "CO2", "space_group": "Pa-3", "share_of_atoms": 0.214, "formation_energy_eV_per_atom": -1.384, "structure_is_from": "the Materials Project"}], "energy_above_that_mixture_meV_per_atom": 287}, "measured": ["Measured at 90 K: a = 7.160 Å, b = 7.238 Å, c = 7.495 Å, α = 63.23°, β = 69.71° and γ = 64.98° (Long et al., CrystEngComm, 2015; COD 7219515). The relaxed volume is 3.7% smaller. In the measured cell, the relaxed fractional coordinates put every atom but H within 0.04 Å of its measured place, and every H within 0.25 Å. A measured place of H is often rough, above all where it was found with X-rays, which hardly see H and put it too near the atom that it is bonded to.", "Measured: volume 11.01 Å³/atom (90 K, diffraction).", "Measured: volume 11.04 Å³/atom (90 K, diffraction)."], "structure": {"cell": {"a": 6.974, "b": 7.185, "c": 7.446, "alpha": 63.57, "beta": 69.61, "gamma": 65.04}, "sites": [["C", "2i", 0.2042, 0.2732, 0.3389], ["C", "2i", 0.2064, 0.2335, 0.5379], ["C", "2i", 0.2412, 0.0211, 0.6825], ["C", "2i", 0.2438, 0.9835, 0.897], ["C", "2i", 0.2697, 0.9069, 0.4128], ["C", "2i", 0.2726, 0.8548, 0.616], ["H", "2i", 0.1805, 0.4365, 0.2236], ["H", "2i", 0.1849, 0.366, 0.5831], ["H", "2i", 0.2518, 0.1315, 0.0587], ["H", "2i", 0.2963, 0.7809, 0.356], ["O", "2i", 0.2258, 0.818, 0.042], ["O", "2i", 0.2659, 0.1508, 0.9075], ["N", "2i", 0.2363, 0.1105, 0.2788], ["Cl", "2i", 0.3228, 0.5825, 0.7662]], "relaxed_in": "r²SCAN+rVV10", "before_relaxation": {"source": "a measured one from the Crystallography Open Database", "space_group": "P-1", "cell": {"a": 7.16, "b": 7.238, "c": 7.495, "alpha": 63.23, "beta": 69.71, "gamma": 64.98}, "sites": [["C", "2i", 0.2063, 0.2733, 0.337], ["C", "2i", 0.2083, 0.2335, 0.5355], ["C", "2i", 0.2413, 0.0222, 0.6804], ["C", "2i", 0.2431, 0.9836, 0.896], ["C", "2i", 0.2696, 0.9087, 0.413], ["C", "2i", 0.2727, 0.8563, 0.6155], ["H", "2i", 0.1826, 0.4183, 0.241], ["H", "2i", 0.187, 0.3509, 0.5733], ["H", "2i", 0.2591, 0.1293, 0.0253], ["H", "2i", 0.2915, 0.7948, 0.37], ["O", "2i", 0.2265, 0.8194, 0.0401], ["O", "2i", 0.2629, 0.1517, 0.9041], ["N", "2i", 0.2371, 0.1112, 0.2775], ["Cl", "2i", 0.322, 0.5848, 0.7665]]}}, "notes_on_the_results": {"notes": ["DFT reaches this structure both by itself and after a learned potential has taken the relaxation's first steps. No distortion of lower symmetry was looked for, except any that an order of spins or orbitals brings, so the crystal may be unstable against one.", "The strongest bonds, judged by their lengths, form separate C₆H₄O₂NCl groups, and the shortest contact between those is H–N at 1.55 Å. Between atoms other than H it is O–N at 2.59 Å.", "Another structure of this formula, a measured one (COD 2205754) in space group Pna2_1, made of separate C₆H₄O₂NCl molecules whose atoms are bonded differently, lies 8 meV per atom below the crystal. That structure has a formation energy of −0.320 eV per atom and 10.7 Å³ per atom, and is listed with 56 atoms in its primitive cell. On its own mesh of k-points, that structure's gap is 3.6 eV in r²SCAN+rVV10.", "No moments survive from a start with parallel spins.", "The band gap is indirect, from a point near k = (0.47, 0.1, −0.28) to the zone-boundary point k = (0, 0, 0.5). The least direct gap lies at a point near k = (0.12, 0.28, 0.59). Here k is in the reciprocal axes of the conventional cell."]}, "run_times": {"relaxation_and_ground_state": ["The learned potential PET-MAD, first guess at the structure, which DFT may not use (28 atoms): 15 s on 4 vCPUs (Intel Xeon).", "r²SCAN+rVV10 single point, 2 runs (28 atoms, spin-polarised): 5 s (36 k-points) and 9 s (3×3×3 k-mesh) on 16 vCPUs.", "r²SCAN+rVV10 relaxation, 5 runs (28 atoms): from 5 s (36 k-points, 2 steps) to 25 s (3×3×3 k-mesh, 12 steps) on 16 vCPUs, summing to 71 s.", "r²SCAN+rVV10 single point with band energies, 3 runs (28 atoms, 36 k-points): from 10 s (bands at 45 k-points) to 20 s (bands at 126 k-points) on 16 vCPUs (Intel Xeon), summing to 49 s.", "Together these used 37 vCPU-minutes."]}}